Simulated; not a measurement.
{"formula": "YAlGe", "space_group": "P-6m2", "property": "relaxed structure and formation energy", "method": {"name": "r²SCAN", "program": "dft", "known_error": "On alloys and other crystals with few anions or none in our tests, it missed measured formation enthalpies by 0.05 eV per atom and volumes by 1.5% on average. Its competing phases and elements may have used any of our builds. Put on one zero, their energies agreed within 0.13 meV per atom in nine of ten, but about one magnetic run in fifty ended in another state."}, "notes": ["A learned potential took the relaxation's first steps, and DFT finished it. No distortion of lower symmetry was looked for, except any that an order of spins or orbitals brings, so the crystal may be unstable against one.", "The hull is built from a list of measured and predicted phases of these elements, in the same method. Most of those were relaxed by a learned potential and then loosely by DFT, which in a few left the potential's cell as it was.", "In our tests the cohesive energies of 22 transition metals missed by 0.4 eV per atom on average, and a compound carries its elements' errors in proportion.", "The states at the Fermi level are averaged over about 0.1 eV.", "The formation energy is relative to hcp Y (ferromagnetic in r²SCAN, unlike the real metal; the moments lower that metal by about 40 meV per Y atom), fcc Al and diamond Ge."], "values": {"formation_energy_eV_per_atom": -0.679, "energy_above_hull_meV_per_atom": 45, "cohesive_energy_eV_per_atom": 4.54, "band_gap_eV": 0.0, "states_at_fermi_level_per_eV_per_atom": 0.16, "unenhanced_sommerfeld_coefficient_mJ_per_K2_per_mol_of_atoms": 0.38, "density_g_per_cm3": 5.04, "volume_Å3_per_atom": 20.68, "magnetic_order": "none", "dimensions_of_bonding": 3, "is_polar": false, "nearest_neighbours_Å": {"Al–Ge": 2.43, "Y–Al": 3.16}, "neighbours": {"Y": "6 Al at 3.16 Å and 6 Ge at 3.16 Å", "Al": "3 Ge at 2.43 Å and 6 Y at 3.16 Å", "Ge": "3 Al at 2.43 Å and 6 Y at 3.16 Å"}, "lowest_mixture_of_other_formulas": [{"formula": "Y3Al2Ge4", "space_group": "C2/m", "share_of_atoms": 0.5, "formation_energy_eV_per_atom": -0.73, "structure_is_from": "Alexandria"}, {"formula": "Y2AlGe2", "space_group": "Immm", "share_of_atoms": 0.278, "formation_energy_eV_per_atom": -0.819, "structure_is_by_analogy": true}, {"formula": "YAl3", "space_group": "P6_3/mmc", "share_of_atoms": 0.222, "formation_energy_eV_per_atom": -0.468, "structure_is_from": "the Materials Project"}], "energy_above_that_mixture_meV_per_atom": 18}, "measured": ["Measured on YAlGe (Cmcm): volume 20.31 Å³/atom (diffraction)."], "structure": {"cell": {"a": 4.208, "c": 4.047}, "sites": [["Y", "1a", 0, 0, 0], ["Al", "1d", "1/3", "2/3", 0.5], ["Ge", "1f", "2/3", "1/3", 0.5]], "relaxed_in": "r²SCAN", "before_relaxation": {"source": "a calculated one from the Alexandria database", "space_group": "P-6m2", "cell": {"a": 4.254, "c": 4}, "sites": [["Y", "1a", 0, 0, 0], ["Al", "1d", "1/3", "2/3", 0.5], ["Ge", "1f", "2/3", "1/3", 0.5]]}}, "notes_on_the_results": {"notes": ["The crystal lies 45 meV per atom above another structure of this formula, a measured one (COD 9007848) in space group Cmcm. That structure has a formation energy of −0.724 eV per atom and 20.3 Å³ per atom, and is listed with 6 atoms in its primitive cell. On its own mesh of k-points, that structure's gap is zero in r²SCAN.", "No lower state came from starting with parallel spins.", "It has no gap, as the valence and conduction bands overlap, by at least 0.51 eV."]}, "run_times": {"relaxation_and_ground_state": ["The learned potential PET-MAD, first guess at the structure, which DFT may not use (3 atoms): 14 s on 4 vCPUs (Intel Xeon).", "r²SCAN single point, 4 runs (3 atoms): from 4 s to 11 s (both of those: 9×9×9 k-mesh, spin-polarised, light settings) on 4 vCPUs, summing to 33 s.", "r²SCAN relaxation (3 atoms, 9×9×9 k-mesh, 4 steps): 11 s on 4 vCPUs (Intel Xeon).", "r²SCAN relaxation (3 atoms, 4,352 k-points, 5 steps): 9 s on 16 vCPUs (Intel Xeon).", "r²SCAN single point with band energies, 4 runs (3 atoms, 10×10×10 k-mesh): from 4 s (bands at 6 k-points) to 14 s (bands at 278 k-points) on 4 vCPUs, summing to 34 s.", "Together these used 8.5 vCPU-minutes."]}}